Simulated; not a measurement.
{"formula": "SrZn2AlGe", "space_group": "I4mm", "property": "orbital make-up of the electronic states", "method": {"name": "r²SCAN, with Löwdin's projections of the states", "program": "our DFT code", "known_error": "In our tests on 61 crystals, our DFT code and VASP agreed within 0.05 eV on a centre and 1 point on a share nine times in ten, but another choice of orbitals often changes a share by 10 to 60% of itself, and typically moves a centre by 0.1 eV, or by 0.3 for an early metal's d and 0.7 for a metal's p."}, "notes": ["Our DFT code projects the states on free atoms' orbitals, made orthogonal by Löwdin's method, and our own script averages over energy, so counts and shares are approximate.", "A shell's centre is the mean energy of the middle 80% of its filled states, over all its element's atoms, and its marks are the means around their 10% and 90% points. Its count includes its share of the bonds, so a formally empty shell has one too.", "In our tests against measurement (in arXiv:1505.05245 and arXiv:2007.11150), r²SCAN put the d states of Zn and Cd 1.6 to 3.2 eV too high.", "Energies are from the Fermi level, and states are counted down to −17 eV. A shell may have gaps between its marks, so its centre is a mean and needn't be a level. Weight in a distant band can pull a mark far out, and the centre too.", "Densities of states are of both spins, and are converged to about 5%, except beside narrow peaks and in dips. Those at the Fermi level are averaged over about 0.1 eV, so beside a steep edge they take in its tail.", "The rest of the states lies in shells that aren't named, such as most elements' outer s, or in no orbital, as between the atoms. Most metals' empty p shells aren't projected on, so their neighbours' counts and shares take in part of that weight.", "The empty d shell of Sr is projected on for the shares, and not for the counts.", "The d shell of Sr is wide enough to take in part of the neighbours' states, so its weight at the Fermi level can be too high."], "values": {"filled_shells": {"Zn 3d": {"electrons_per_atom": 10.0, "centre_eV": -7.58, "lower_mark_eV": -7.9, "upper_mark_eV": -7.3}, "Al 3p": {"electrons_per_atom": 3.1, "centre_eV": -2.68, "lower_mark_eV": -7.0, "upper_mark_eV": -0.6}, "Ge 4s": {"electrons_per_atom": 1.6, "centre_eV": -8.74, "lower_mark_eV": -10.1, "upper_mark_eV": -3.7}, "Ge 4p": {"electrons_per_atom": 3.9, "centre_eV": -2.72, "lower_mark_eV": -6.0, "upper_mark_eV": -0.9}}, "states_at_the_fermi_level_per_eV_per_atom": 0.23, "mean_states_per_eV_per_atom_in_ranges_from_the_fermi_level": {"−1.5 to 0 eV": 0.35, "−0.3 to 0 eV": 0.25, "0 to 0.3 eV": 0.2, "0 to 1.5 eV": 0.25}, "shares_at_the_fermi_level_percent": {"Al 3p": 31, "Sr 4d": 25, "Ge 4p": 21, "Zn 3d": 2, "Ge 4s": 1, "the rest": 21}, "states_at_the_fermi_level_per_eV_per_atom_of_its_element": {"Sr 4d": 0.29, "Zn 3d": 0.01, "Al 3p": 0.36, "Ge 4s": 0.017, "Ge 4p": 0.24}}, "structure": {"cell": {"a": 4.318, "c": 10.92}, "sites": [["Sr", "2a", 0, 0, 0], ["Zn", "4b", 0, 0.5, 0.2467], ["Al", "2a", 0, 0, 0.3773], ["Ge", "2a", 0, 0, 0.6109]], "relaxed_in": "r²SCAN", "starting_structure": "a calculated one from the Open Quantum Materials Database"}, "ground_state": {"method": "r²SCAN", "program": "our DFT code", "energy_above_hull_meV_per_atom": 39, "magnetic_order": "none"}, "notes_on_the_results": {"notes": ["Within 1.5 eV of the Fermi level the density of states, per eV and atom and averaged over about 0.1 eV, is highest (0.57) at the lower end of that range. Within 1.5 eV of the Fermi level it is lowest (0.15) at +0.40 eV."]}, "run_times": {"this_property": ["Our DFT code, r²SCAN single point with density of states, 2 runs (5 atoms, 9×9×9 k-mesh, 16×16×16 k-mesh for the density of states): 41 to 44 s each on 4 vCPUs (AMD EPYC).", "Of these, the runs added for the analysis of the shells (methods run: r²SCAN) used 2.7 vCPU-minutes.", "Of these, the runs added for the analysis of the Fermi level (methods run: r²SCAN) used 2.9 vCPU-minutes.", "A calculation may also rest on runs that weren't added for it."]}}